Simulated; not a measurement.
{"what": "The least recoil energy that knocks O off a surface, as in sputtering and in the ion step of plasma atomic layer etching", "surface": "bare amorphous HfO₂", "kick": "It's given to the O atom, along the outward normal.", "series": "Other records change the material, its ending, the modifier, its coverage, the kicked atoms or the angle.", "method": "Born–Oppenheimer molecular dynamics in plane-wave PAW DFT, with r²SCAN in VASP, a cutoff of 400 eV and no dipole correction. It has Γ alone, Gaussian smearing of 0.08 eV, whose free energy it follows, and the PAW files H, Hf_pv and O.", "search": "The kicked atoms are given one common velocity, and the rest start still, at 0 K. Velocity Verlet moves them on VASP's forces, with no thermostat and a time step that keeps each move under about 0.1 Å. As bonds stretch, the electrons are solved again from spin-polarised starts, and a lower state is taken. A trial near the threshold then goes back to about where that state became the lower. The energy that it still gains is added to the outward motion of the kicked atoms and their ligands. A trial ends once the leading atom has turned back, or has come clear, with whatever it carries, by 2.5 Å more than the covalent radii's sum and at least 4 Å, or by 0.8 Å less once it's over the whole slab and pulled by under 0.2 eV/Å. One that does neither in 1.6 ps or 700 steps, or that nears the slab's next image, counts as not leaving. One that is clear counts as leaving if it has energy to spare. That is its kinetic energy along the normal, less the binding that remains and the numerical drift of the total energy, of which a hot molecule, or one with atoms that weren't kicked, is charged only its rise's share. The binding comes from the slab and the fragment calculated apart, each neutral and as it stands. Kicks are tried until one that takes it off and one that doesn't lie within 6%. That assumes that a stronger kick never does less, which can fail where the atom runs into others or can take them with it. Where that seemed likely, a weaker kick was tried too.", "limits": "This is one site and one direction, and counts only the first flight. What leaves is taken to be neutral, and the electrons stay in their lowest state that was found. Their total spin is free to change, which a real flight may be too quick for, and would then cost more. There are no vibrations, which would spread the threshold, and no spin–orbit coupling, which would lower it for a heavy open-shell atom. It isn't the ion energy at which sputtering begins, since an ion passes on only part of its energy, and that has to be turned outwards.", "check_against_measurements": "Three thresholds in r²SCAN were checked against electron-beam damage. A threshold's largest part is the energy to free an atom, which was checked by 24 elements' cohesive energies, without zero-point or spin–orbit terms. In r²SCAN those are a mean of 0.36 eV (6%) off, and the differences between elements 0.51 eV (25%), of which 94% have the right sign. The three thresholds meet the marks that were set beforehand, and those differences miss theirs, of 20%. Neither check has a surface of this sort, so it's unchecked.", "slab": "Hf₂₈H₆O₅₉, over 119 Å². The slab was cut from a glass that the learned potential PET-MAD-S 1.6 quenched from the melt, and that r²SCAN+rVV10 relaxed to zero stress. Its lower part is held, and carries three split water molecules. That potential placed the water, and annealed the slab, and r²SCAN+rVV10 then chose among several forms. This is one patch of 1.2 nm² of one glass, whose sites differ from each other and from other patches'. Its lattice is r²SCAN+rVV10's, from our DFT code. Its free atoms were relaxed in r²SCAN in VASP, to a largest force of 0.04 eV/Å.", "threshold_in_r²SCAN": {"eV": 11.1, "between_eV": [10.88, 11.48], "found": "where the spare energy vanishes, by interpolation", "the_O_leaves_just_above_it_as": "O", "ratio_to_the_frozen_removal_energy": 1.17}, "the_kicked_atoms": {"about": "In r²SCAN, before the kick. Bonds are judged by distance, up to 1.25 times the covalent radii's sum, but none is counted between a compound's cations, and only one for an H on a non-metal. Bader's charges scatter by about 0.1 e between like atoms.", "kicked_mass_Da": 16.0, "depth_of_the_O_under_the_highest_atom_Å": 2.2, "bonds_to_the_rest_Å": {"O–Hf": [2.15, 2.19, 2.26, 2.32]}, "Bader_charges_e": {"the_kicked_O": -1.36, "mean_of_the_atoms_that_hold_it": {"Hf": 2.58}}, "the_slab's_gap_on_these_k_points_eV": 4.3}, "frozen_removal_energy": {"about": "The energy to take the kicked atoms far away with every atom frozen, theirs and the slab's, as single points on the r²SCAN structure. The slab and the free atoms are each neutral, and each the lowest that a few starting spins led to. The other methods start from r²SCAN's electronic states, and only rVV10 has long-range dispersion. Nothing relaxes, so it's more than a desorption energy.", "eV": {"r²SCAN": 9.44, "r²SCAN+rVV10": 9.54, "PBEsol": 9.69, "RPBE": 8.62, "HSE06": 9.06}, "the_methods": "agree that it costs energy", "spread_eV": 1.07, "spread_%_of_r²SCAN's": 11.3, "moments_in_r²SCAN_μB": {"free O": 2, "the slab that is left": 0.0}}, "trials_in_r²SCAN": [{"kick_eV": 10.88, "outcome": "O comes clear, but would fall back", "after_fs": 116, "steps_calculated": 63, "highest_rise_Å": 4.85, "kinetic_energy_along_the_normal_eV": 0.18, "binding_that_remains_eV": 0.32, "spare_eV": -0.28, "gained_by_changes_of_spin_state_eV": 0.06, "drift_of_the_total_energy_%_of_the_kick": 1.3}, {"kick_eV": 11.48, "outcome": "O leaves", "after_fs": 76, "steps_calculated": 54, "highest_rise_Å": 4.6, "kinetic_energy_along_the_normal_eV": 0.95, "binding_that_remains_eV": 0.21, "spare_eV": 0.61, "gained_by_changes_of_spin_state_eV": 0.08, "drift_of_the_total_energy_%_of_the_kick": 1.1}, {"kick_eV": 13.51, "outcome": "O leaves", "after_fs": 55, "steps_calculated": 55, "highest_rise_Å": 4.64, "kinetic_energy_along_the_normal_eV": 3.2, "binding_that_remains_eV": 0.26, "spare_eV": 2.8, "gained_by_changes_of_spin_state_eV": 0.08, "drift_of_the_total_energy_%_of_the_kick": 1.0}], "the_slowest_flight_that_left": {"about": "In r²SCAN, after the kick of 11.48 eV. The rise, the kinetic energy and the pull are along the normal, for the centre of mass of the kicked atoms with any ligands that hung on them, less any that have broken away. Their moment is that within the PAW spheres, which hold only part of it.", "columns": ["fs", "rise_Å", "kinetic_energy_eV", "the_cell's_potential_energy_eV", "pull_back_eV_per_Å", "moment_μB"], "rows": [[4.64, 0.54, 10.67, 0.83, 2.57, 0.0], [9.56, 1.07, 8.85, 2.58, 4.19, 0.0], [14.14, 1.52, 6.77, 4.46, 5.06, 0.0], [20.7, 2.05, 4.26, 6.68, 3.9, 0.53], [28.84, 2.58, 3.0, 7.96, 2.0, 0.99], [36.77, 3.02, 2.2, 8.72, 1.62, 1.07], [48.05, 3.55, 1.51, 9.35, 1.01, 1.19], [61.43, 4.07, 1.12, 9.7, 0.48, 1.32], [73.87, 4.51, 0.97, 10.05, 0.27, 1.39]], "hardest_pull_eV_per_Å": 5.18, "at_a_rise_of_Å": 1.61, "as_O_comes_clear": {"angle_from_the_normal_deg": 11, "kinetic_energy_of_its_sideways_motion_eV": 0.03, "kinetic_energy_of_the_slab_eV": 0.52, "largest_move_of_an_atom_of_the_slab_Å": 0.21}}, "least_energy_of_a_particle_that_could_give_the_kick": {"about": "By the kinematics of one elastic head-on collision, from the r²SCAN threshold. They hold only for one direct hit from behind the atom, as by an electron that has crossed a thin foil, and aren't thresholds for a plasma's ions.", "an_ion_eV": {"He": 17.3, "Ne": 11.2, "Ar": 13.6, "Kr": 20.6, "Xe": 28.6}, "an_electron_keV": 75.2}, "tests_of_the_method": {"The frozen removal energy in r²SCAN on a shifted 2×2 mesh": {"eV": 9.44, "difference_eV": 0.01, "difference_%": 0.1}}, "structure": {"about": "In Å, with atoms counted from 0.", "cell": [[11.045, 0.0, 0.0], [-0.301, 10.819, 0.0], [0.0, 0.0, 25.1]], "symbols": ["O", "O", "O", "Hf", "Hf", "O", "O", "O", "Hf", "O", "Hf", "Hf", "O", "O", "O", "O", "O", "Hf", "O", "Hf", "Hf", "O", "O", "Hf", "O", "O", "O", "O", "O", "Hf", "O", "O", "Hf", "O", "Hf", "Hf", "O", "Hf", "O", "O", "O", "O", "O", "O", "O", "O", "Hf", "Hf", "Hf", "O", "O", "Hf", "O", "O", "Hf", "O", "O", "O", "O", "Hf", "O", "Hf", "O", "Hf", "O", "O", "O", "O", "Hf", "O", "Hf", "O", "Hf", "Hf", "O", "O", "O", "O", "Hf", "O", "O", "O", "O", "Hf", "O", "H", "H", "O", "H", "H", "O", "H", "H"], "positions": [[4.261, 1.958, 4.916], [9.528, 8.735, 4.066], [10.165, 4.413, 4.75], [1.026, 4.792, 4.981], [-0.088, 9.996, 4.558], [4.146, 7.474, 2.655], [6.901, 8.256, 4.61], [1.971, 3.436, 3.627], [3.057, 7.979, 4.209], [5.046, 4.194, 6.951], [2.333, 1.742, 4.914], [5.618, 2.347, 6.356], [9.872, 0.572, 5.287], [7.57, 2.533, 5.751], [1.544, 9.102, 3.87], [0.983, 5.385, 6.872], [2.018, 6.307, 4.3], [8.725, 8.243, 5.782], [9.403, 6.454, 6.39], [8.717, 4.309, 6.109], [5.617, 9.168, 6.042], [10.53, 9.066, 6.431], [4.153, 6.135, 8.337], [3.988, 3.956, 8.719], [4.279, 2.08, 8.061], [5.564, 0.263, 6.567], [1.72, 0.124, 5.932], [3.958, 7.954, 6.117], [6.887, 7.56, 6.973], [8.797, 1.012, 6.78], [7.66, 9.826, 6.836], [9.74, 2.813, 7.216], [-0.152, 6.857, 7.828], [7.726, 4.499, 7.956], [0.732, 10.249, 7.7], [0.517, 3.438, 7.92], [1.548, 3.061, 6.13], [6.206, 5.764, 7.69], [1.466, 8.172, 7.661], [9.428, 8.085, 8.851], [9.953, 0.189, 8.285], [10.309, 5.052, 8.597], [6.846, 1.814, 8.203], [5.725, 4.431, 9.626], [5.192, 9.052, 8.168], [2.834, 10.185, 8.486], [5.104, 0.276, 8.621], [3.387, 7.977, 8.179], [7.377, 8.719, 8.748], [0.986, 1.496, 8.378], [3.762, 2.984, 10.555], [7.399, 3.091, 9.653], [-0.08, 3.122, 10.171], [0.493, 6.809, 9.892], [5.033, 4.179, 11.792], [6.765, 6.893, 9.406], [0.487, 9.919, 9.775], [4.431, 0.322, 10.496], [6.651, 10.425, 9.583], [10.745, 1.034, 10.022], [8.349, 4.686, 10.694], [10.314, 5.108, 10.573], [8.743, 1.648, 10.399], [2.342, 10.195, 10.899], [2.014, 4.15, 9.164], [6.264, 2.487, 11.195], [7.927, 8.66, 10.936], [3.036, 8.138, 10.255], [10.242, 8.567, 10.798], [6.238, 5.709, 12.332], [7.541, 6.518, 11.193], [4.489, 2.846, 13.132], [7.645, 10.766, 11.262], [4.928, 1.073, 12.316], [1.539, 1.284, 11.114], [9.677, 10.437, 11.431], [6.64, 0.141, 12.674], [0.854, 4.959, 11.808], [1.889, 3.319, 11.031], [9.548, 6.765, 11.59], [3.351, 5.323, 11.563], [3.11, 10.625, 12.652], [0.979, 8.434, 11.927], [1.96, 6.804, 11.282], [6.962, 5.309, 5.578], [6.879, 6.044, 4.958], [6.892, 8.544, 3.691], [1.034, 0.885, 3.479], [0.503, 1.544, 3.021], [2.618, 3.776, 3.006], [4.565, 9.685, 4.312], [4.377, 10.627, 4.22], [3.936, 6.808, 2.0]], "held_atoms": [0, 1, 2, 3, 4, 5, 6, 7, 8, 9, 10, 11, 12, 13, 14, 15, 16, 17, 18, 19, 20, 21, 24, 25, 26, 27, 28, 29, 30, 31, 32, 33, 34, 35, 36, 37, 38, 42, 44, 47, 84, 85, 86, 87, 88, 89, 90, 91, 92], "kicked_atoms": [66], "direction_of_the_kick": [0, 0, 1], "moves_of_over_0.2_Å_by_the_end_of_the_trial_at_11.48_eV": {"O 66": [-0.07, -0.35, 4.6], "Hf 70": [-0.02, 0.03, 0.2], "O 76": [0.0, 0.12, 0.17]}}, "run_times": ["r²SCAN relaxation in VASP (93 atoms): 568 s on 16 vCPUs (AMD EPYC).", "single point in VASP (r²SCAN), 7 runs (92 to 93 atoms): 109 to 660 s each on 16 vCPUs (AMD EPYC, Intel Xeon).", "single points of a free atom or molecule in VASP, in several spin states (r²SCAN) (1 atoms): 37 s on 16 vCPUs (AMD EPYC).", "a leg of a r²SCAN trajectory in VASP, 9 runs (93 atoms): 1,418 to 6,211 s each on 16 vCPUs (AMD EPYC).", "single points in VASP (r²SCAN, r²SCAN+rVV10, PBEsol, RPBE), 2 runs (92 to 93 atoms): 202 to 222 s each on 16 vCPUs (AMD EPYC).", "single points of a free atom or molecule in VASP, in several spin states (r²SCAN, r²SCAN+rVV10, PBEsol, RPBE) (1 atoms): 45 s on 16 vCPUs (AMD EPYC).", "r²SCAN single point in VASP, with Bader's charges by critic2 (93 atoms): 232 s on 16 vCPUs (AMD EPYC).", "single points in VASP (r²SCAN, HSE06), 2 runs (92 to 93 atoms): 943 to 1,203 s each on 16 vCPUs (AMD EPYC, Intel Xeon).", "single points of a free atom or molecule in VASP, in several spin states (r²SCAN, HSE06) (1 atoms): 55 s on 16 vCPUs (AMD EPYC)."]}